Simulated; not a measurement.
{"formula": "CsGd2CuS4", "space_group": "Cmcm", "property": "magnetic ground state among collinear orders", "method": {"name": "r²SCAN+rVV10", "program": "dft", "known_error": "On compounds whose moments are Gd's in our tests, it told rightly whether a magnet has a net moment or is an antiferromagnet in 74 of 88, and gave a net moment to 14 of the 68 antiferromagnets. Its competing phases and elements may have used any of our builds. Put on one zero, their energies agreed within 0.13 meV per atom in nine of ten, but about one magnetic run in fifty ended in another state."}, "notes": ["The moments are spins alone, and a site's is that within a sphere whose radius is about 0.4 of its atom's shortest bond.", "The gap in r²SCAN+rVV10 is typically 20 to 30% too narrow, by our tests."], "caution": "Some of these results are doubtful; see the notes after them.", "values": {"magnetic_order": "antiferromagnetic", "kind_of_order_is_decided_in_this_method": true, "net_moment_μB_per_formula_unit": 0.0, "site_moments_μB": {"Gd": [6.95, -6.95]}, "list_of_orders": [{"order": "the ground state's order (spins opposed in none of the Gd–Gd pairs at 4.01 Å, all at 4.13 Å, all at 4.17 Å, all at 5.25 Å and all at 5.76 Å)", "energy_meV_per_magnetic_atom": -4.3}, {"order": "spins opposed in none of the Gd–Gd pairs at 4.01 Å, all at 4.13 Å, all at 4.17 Å, none at 5.25 Å and all at 5.76 Å", "energy_meV_per_magnetic_atom": -3.9}, {"order": "spins opposed in all of the Gd–Gd pairs at 4.01 Å, none at 4.13 Å, half at 4.17 Å, all at 5.25 Å and all at 5.76 Å", "energy_meV_per_magnetic_atom": -3.4}, {"order": "spins opposed in none of the Gd–Gd pairs at 4.01 Å, none at 4.13 Å, all at 4.17 Å, all at 5.25 Å and none at 5.76 Å", "energy_meV_per_magnetic_atom": -2.9}, {"order": "parallel spins", "energy_meV_per_magnetic_atom": 0}]}, "structure": {"cell": {"a": 4.013, "b": 14.076, "c": 13.833}, "sites": [["Cs", "4c", 0, 0.1043, 0.25], ["Gd", "8f", 0, 0.3658, 0.0603], ["Cu", "4c", 0, 0.8308, 0.25], ["S", "4a", 0, 0, 0], ["S", "4c", 0, 0.4163, 0.25], ["S", "8f", 0, 0.2572, 0.6077]], "relaxed_in": "r²SCAN+rVV10", "starting_structure": "a calculated one, made by putting other elements into a structure from the Materials Project or the Crystallography Open Database and relaxing it with the learned potential PET-OMat"}, "ground_state": {"method": "r²SCAN+rVV10", "program": "dft", "energy_above_hull_meV_per_atom": 0}, "notes_on_the_results": {"notes": ["By their coarse meshes of k-points, the list's energies can be several meV off.", "Spins are parallel out to 4.01 Å, and opposed in all of the Gd–Gd pairs at 4.13 Å and in all at 4.17 Å. The spins form alternating (001) layers, 1.7 to 5.2 Å apart. The pairs that S bridges at over 140° are Gd–S–Gd at 5.25 Å (150°) and 5.76 Å (180°), all opposed.", "This is the lowest state found from 13 collinear starts. The list's distances and energies, per Gd, are from rougher runs with fewer k-points, on the structure relaxed from parallel spins. With the full k-points, and relaxed only where that promised a gain, this state lies 4.2 meV per Gd below parallel spins. Relaxing this order promised next to no gain, so its structure is the one to which the parallel start relaxed. The list leaves out further states, from −2.9 up."]}}